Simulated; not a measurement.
{"reaction": "WO → W + O", "what": "Loss of O from tungsten monoxide as an atom, in the gas", "about": "Each species is calculated as one uncharged molecule in vacuum, in its lowest form found, whatever its form in a real solid, liquid or vapour. Molecules are chosen to fill series, and some have never been made.", "series": ["Loss of O from MO as an atom, in the gas", "Loss of O from WOₙ as an atom, in the gas"], "method": {"program": "The DFT code, in Gaussian basis sets, with all electrons and scalar relativity (X2C).", "structures": "Shapes, conformers and spins were searched with the learned potential OrbMol-v2. The lowest few of each spin were then relaxed in PBE0-D3(BJ), which also gave the harmonic vibrations. That used x2c-TZVPPall on C and H, and the energies' basis on other atoms.", "energies": "Single points on those structures, each with a search for lower electronic states, in x2c-TZVPPall (quadruple zeta from K on) with added diffuse functions, and with no counterpoise correction. Open shells are unrestricted, and so is a singlet where that lowers it. Each species has the spin that is lowest in ωB97M-V, which is the main method. ωB97M(2) is a double hybrid. Its second-order term can fail badly for a partly filled d shell, above all in the first row.", "CCSD(T)": "On restricted Hartree–Fock orbitals, in x2c-TZVPPall, plus MP2's change on going to x2c-QZVPPall with added diffuse functions. Hf to Hg instead have cc-pwCVTZ-PP and cc-pwCVQZ-PP, with core potentials. The valence is correlated, with any shells just under it, and the rest is frozen. It isn't extrapolated to a complete basis.", "thermal_terms": "An ideal gas at 1 bar, of rigid rotors with PBE0-D3(BJ)'s unscaled harmonic vibrations. The entropy of modes under about 100 cm⁻¹ is damped by Grimme's formula. Only one conformer counts, so entropies and free energies of floppy molecules are rough. All the methods share these terms, and the spin–orbit shift.", "charges_and_bond_orders": "Intrinsic charges and spin populations come from the DFT code's own form of intrinsic atomic orbitals, and bond orders are Wiberg–Mayer indices in similar orbitals.", "spin_orbit_coupling": "Its shift is that of self-consistent two-component PBE0, in a triple-zeta basis with spin–orbit core potentials on heavy atoms. A light degenerate radical has its first-order lowering instead, and a free F, Cl or Br atom has its hydride's shift plus that lowering (an atom's from the DFT code's built-in PBE atom)."}, "check_against_measurements": "This reaction counts as unchecked, as the check had too few cases like it. On 30 measured transition metals' bond enthalpies (nearly all to F, Cl or methyl, and none of them to Zr or Hf), ωB97M-V is off by a mean of 18 kJ/mol (4.8%), and passes the marks that were set beforehand.", "check_of_the_search": "Of 139 random reactions that were searched again, with 2.5 times the effort and other random starts, 0 of 263 species and 2 of 32 saddles came out over 4 kJ/mol lower. The largest fall in a barrier was 41 kJ/mol (13%). The reaction enthalpies moved by a mean of 0.1 kJ/mol (0.04%). That leaves out 1 whose repeat hadn't ended.", "doubts": ["WO has a degenerate ground state, whose spin–orbit lowering (about 14 kJ/mol to first order) is treated only roughly, and may be missed in part or wholly. Every method shares that error.", "Some of these results are doubtful; see the notes after them."], "products_less_reactants": {"enthalpy_at_298_K_kJ_per_mol": {"ωB97M-V": 690.9, "PBE0-D3(BJ)": 644.5, "r²SCAN-D4": 655.5, "ωB97M(2)": 725.5, "CCSD(T)": 708.9}, "agreement": "The 5 values agree on its sign. They span 81 kJ/mol, or 12% of ωB97M-V's.", "its_parts_kJ_per_mol": {"ωB97M-V electronic energy": 688.5, "spin–orbit shift": 4.9, "PBE0-D3(BJ) zero-point energy": -6.7, "heating to 298 K": 4.2}, "PBE0-D3(BJ)_entropy_at_298_K_J_per_mol_K": 116, "ωB97M-V_Gibbs_energy_at_1_bar_kJ_per_mol": {"298 K": 656, "500 K": 632, "700 K": 608}, "D3(BJ)_dispersion's_part_of_PBE0's_value_kJ_per_mol": 1.7}, "the_broken_bond_in_PBE0-D3(BJ)": {"ligand": "O", "distances_Å": {"W–O": 1.643}, "bond_order": 2.37, "relaxed_force_constant_N_per_m": 1099, "ligand's_intrinsic_charge_e": -0.4, "ligand's_Bader_charge_e": -0.81, "electronic_energy_to_part_the_unrelaxed_fragments_kJ_per_mol": 643, "their_relaxation_afterwards_kJ_per_mol": {"the rest": 0, "the ligand": 0}}, "ceilings_on_the_rate": {"method": "A rough ceiling, as no path was searched: the equilibrium constant, times the rate at which the two products would rejoin if every collision of hard spheres 5 Å across did so, and at most kT/h. A barrier to rejoining, a change of spin or the need to line up makes the real rate lower, perhaps by powers of ten. It's the forward rate alone, in the high-pressure limit, so a small molecule at a reactor's pressure can be far slower, and a surface far faster. The rates aren't checked against measurements, and an error of 10 kJ/mol changes one 8-fold at 300 °C. The methods share their entropies, whose error can be tenfold too, and isn't in the spread.", "200 °C": {"log10_of_the_rate_per_s": {"ωB97M-V": -60.2, "PBE0-D3(BJ)": -55.0, "r²SCAN-D4": -56.2, "ωB97M(2)": -64.0, "CCSD(T)": -62.1}, "spread_across_methods_in_powers_of_ten": 8.9, "in_ωB97M-V": {"set_by": "the products' parting", "ΔH_kJ_per_mol": 693, "log10_of_the_prefactor_of_exp(−ΔH/RT)_per_s": 16.3}}, "300 °C": {"log10_of_the_rate_per_s": {"ωB97M-V": -46.8, "PBE0-D3(BJ)": -42.6, "r²SCAN-D4": -43.6, "ωB97M(2)": -50.0, "CCSD(T)": -48.5}, "spread_across_methods_in_powers_of_ten": 7.4, "in_ωB97M-V": {"set_by": "the products' parting", "ΔH_kJ_per_mol": 693, "log10_of_the_prefactor_of_exp(−ΔH/RT)_per_s": 16.3}}, "400 °C": {"log10_of_the_rate_per_s": {"ωB97M-V": -37.5, "PBE0-D3(BJ)": -33.9, "r²SCAN-D4": -34.7, "ωB97M(2)": -40.2, "CCSD(T)": -38.9}, "spread_across_methods_in_powers_of_ten": 6.3, "in_ωB97M-V": {"set_by": "the products' parting", "ΔH_kJ_per_mol": 694, "log10_of_the_prefactor_of_exp(−ΔH/RT)_per_s": 16.3}}}, "species": [{"species": "WO", "name": "tungsten monoxide", "formula": "OW", "spin": "triplet", "⟨S²⟩_in_ωB97M-V": 2.055, "spins_tried": ["singlet", "triplet", "quintet"], "electronic_energies_of_other_low_spins_over_this_one_kJ_per_mol": {"broken-symmetry singlet (a mixture of spins, with ⟨S²⟩ = 1.00 in ωB97M-V)": {"ωB97M-V": 38.8, "PBE0-D3(BJ)": 28.7, "r²SCAN-D4": -4.6, "ωB97M(2)": 37.5}}, "starts_relaxed": {"by the learned potential": 26, "by DFT, until clearly higher": 3}, "in_PBE0-D3(BJ)": {"bonds_to_the_centre": [{"ligand": "O", "count": 1, "distances_Å": {"W–O": 1.643}, "bond_order": 2.37, "relaxed_force_constant_N_per_m": 1099, "ligand's_intrinsic_charge_e": -0.4}], "centre's_charge_e": {"intrinsic": 0.4, "Bader": 0.81}, "centre's_intrinsic_spin_population": 2.16, "dipole_moment_D": 2.1, "highest_filled_level_eV": -5.72, "orbital_gap_eV": 3.05, "zero_point_energy_kJ_per_mol": 6.7, "entropy_at_298_K_J_per_mol_K": 235, "strongest_harmonic_infrared_bands_[cm⁻¹,km/mol]": [[1126, 80]], "atoms_Å": "W 0.000 0.000 0.000; O -1.487 0.157 0.680"}}, {"species": "W", "name": "tungsten atom", "formula": "W", "spin": "septet", "⟨S²⟩_in_ωB97M-V": 12.004, "spins_tried": ["singlet", "triplet", "quintet", "septet"], "electronic_energies_of_other_low_spins_over_this_one_kJ_per_mol": {"quintet": {"ωB97M-V": 12.2, "PBE0-D3(BJ)": 60.3, "r²SCAN-D4": 61.1, "ωB97M(2)": 24.8}}, "in_PBE0-D3(BJ)": {"centre's_intrinsic_spin_population": 6.0, "dipole_moment_D": 0.0, "highest_filled_level_eV": -5.27, "orbital_gap_eV": 3.72, "zero_point_energy_kJ_per_mol": 0.0, "entropy_at_298_K_J_per_mol_K": 190, "atoms_Å": "W 0.000 0.000 0.000"}}, {"species": "O", "name": "oxygen atom", "formula": "O", "smiles": "[O]", "spin": "triplet", "⟨S²⟩_in_ωB97M-V": 2.004}], "notes_on_the_results": {"doubts": ["The methods disagree on the spin of WO: the broken-symmetry singlet (a mixture of spins, with ⟨S²⟩ = 1.00 in ωB97M-V) is lower in r²SCAN-D4. Every value is for the triplet.", "In ωB97M-V the quintet of W is only 12 kJ/mol higher, which is too little to be sure of its spin."]}, "run_times": ["search over shapes, conformers and spins, with the learned potential OrbMol-v2 (2 atoms): 11 s on 4 vCPUs (AMD EPYC).", "PBE0-D3(BJ) relaxations and vibrations, in the DFT code, 3 runs (1 to 2 atoms): 5 to 299 s each on 4 vCPUs (AMD EPYC, Intel Xeon).", "single points in four functionals, with PBE0's charges and bond orders, in the DFT code, 5 runs (1 to 2 atoms): 4 to 168 s each on 4 vCPUs (AMD EPYC).", "PBE0 single points without and with spin–orbit coupling, in the DFT code, 3 runs (1 to 2 atoms): 5 to 34 s each on 4 vCPUs (AMD EPYC).", "CCSD(T) in a triple-zeta basis, and MP2 in a quadruple-zeta one, in the DFT code, 3 runs (1 to 2 atoms): 4 to 65 s each on 4 vCPUs (AMD EPYC).", "PBE0-D3(BJ) single points of the two unrelaxed fragments, in the DFT code (1 atoms): 14 s on 4 vCPUs (AMD EPYC)."]}